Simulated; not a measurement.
{"material": "bilayer ReSeS", "family": "van der Waals bilayers", "design": {"layer": "ReSeS"}, "joint": "bilayer ReSeS", "method": "Two layers in vacuum, at 0 K, with their atoms and lattice relaxed in r²SCAN+rVV10 (PAW, 500 eV, and 700 eV for the lattice). They are also pressed up to 1.2 Å closer and relaxed again, and the lower minimum is kept. Stiffnesses are those between the layers' centres of mass, with each plane of atoms free to move as a whole, and that for shear is the mean of two directions. The parted layers keep the joint's lattice. Where a crystal has two unlike gaps that alternate, only one is calculated. Band gaps are found on a k-mesh, where any spin–orbit shift is r²SCAN's, and any shift to HSE06 is interpolated from a mesh that may be coarser. Energies and forces have no spin–orbit coupling or dipole correction. No other stacking, magnetic order or charge-density wave is sought.", "check_against_measurements": {"summary": "Against the shear modes of few-layer graphene, hBN and 18 stacks of chalcogenides, measured by Raman scattering or pump and probe, the mean shear stiffness was 38% off in a change between two of them, and it met the check's bar only without Bi₂Te₃ (Zhao et al., 2014), which had been set aside beforehand. It was too low in every case, and by 26 to 62% in the tellurides, among them MnBi₂Te₄ (Bartram et al., 2022), the only magnet or ternary, and one crystal's softer direction was threefold off (Froehlicher et al., 2017). Against breathing modes the normal stiffness was too low in 17 of 20 crystals, and most of its error is from Bi₂Te₃ and MnBi₂Te₄, whose measurements others contradict. The gap was 0.15 Å wider on average than 26 bulk crystals' (Crystallography Open Database), or 0.08 Å without the four whose outermost atoms are pnictogens. The work of separation missed its bar, and at 0.19 J/m² off in a change did no better than predicting none.", "properties": {"shear stiffness": {"bar": "met", "least_change_taken_as_resolved": "40%"}, "normal stiffness": {"bar": "missed, with an error in a change of 76% on all 20 crystals, against a bar of 28%, and 104% for predicting no change", "least_change_taken_as_resolved": "80%"}, "gap between the layers": {"bar": "missed, with an error in a change of 0.33 Å, against a bar of 0.15, and 0.64 for predicting no change", "least_change_taken_as_resolved": "0.35 Å"}}, "failed": {"work of separation": "an error in a change of 0.19 J/m², against a bar of 0.10 and 0.19 for predicting no change"}}, "start": "The layers began as they lie in a library's structure of the crystal, which a learned potential had relaxed. The library doesn't list that structure as measured. Their gap began at 2.95 Å. Once relaxed, they were pressed 1.2 Å closer and relaxed again, which led to the same energy, within 0.002 J/m².", "spins": "The calculation has no spin polarisation.", "k_mesh": [10, 10], "values": {"normal_stiffness_GPa_per_nm": 54.2, "breathing_mode_per_cm": 24.1, "breathing_mode_share_of_rigid_motion": 0.99, "shear_stiffness_GPa_per_nm": 13.9, "shear_modes_per_cm": [8.6, 14.7], "gap_between_outermost_nuclei_angstrom": 2.605, "nearest_atoms": "Se–S", "nearest_distance_angstrom": 3.63, "work_of_separation_J_per_m2": 0.316, "rigid_pull_angstrom_and_J_per_m2": [[-0.359, 0.0505], [-0.179, 0.0106], [0.001, 0.0], [0.181, 0.0077], [0.361, 0.0261], [0.541, 0.0497], [0.721, 0.0753], [0.901, 0.1005], [1.081, 0.1244]], "one_layer_as_it_lies_in_the_joint": {"method": "HSE06 plus r²SCAN's spin–orbit shift", "band_gap_eV": 1.85}, "bilayer": {"method": "HSE06 plus r²SCAN's spin–orbit shift", "band_gap_eV": 1.8}}, "structure_before_relaxing": {"lattice_angstrom": [[6.5139, 0.0, 0.0], [-3.3584, 5.8288, 0.0], [0.0, 0.0, 25.92]], "symbols": ["Re", "Se", "Se", "S", "S", "S", "Re", "Re", "Re", "Se", "S", "Se", "Re", "Se", "Se", "S", "S", "S", "Re", "Re", "Re", "Se", "S", "Se"], "positions_angstrom": [[-1.519, 3.315, 9.648], [-0.001, 2.595, 11.485], [-0.179, 4.793, 8.103], [3.24, 4.606, 8.445], [3.149, 2.855, 11.15], [4.891, 1.647, 8.021], [3.046, 1.187, 9.523], [1.374, 3.496, 9.598], [0.152, 1.006, 9.573], [-1.653, 5.538, 11.068], [1.443, 5.725, 10.725], [1.527, 1.907, 7.686], [3.366, 1.988, 16.397], [4.885, 1.268, 18.234], [-1.807, 3.466, 14.852], [1.611, 3.279, 15.195], [1.521, 1.528, 17.899], [3.263, 0.32, 14.77], [-1.941, 5.689, 16.272], [-0.254, 2.169, 16.347], [1.679, 5.508, 16.322], [3.232, 4.211, 17.817], [-0.186, 4.398, 17.475], [-0.101, 0.58, 14.435]], "layer": [0, 0, 0, 0, 0, 0, 0, 0, 0, 0, 0, 0, 1, 1, 1, 1, 1, 1, 1, 1, 1, 1, 1, 1]}, "structure": {"lattice_angstrom": [[6.4547, 0.0013, 0.0], [-3.3268, 5.765, 0.0], [0.0, 0.0, 25.92]], "symbols": ["Re", "Se", "Se", "S", "S", "S", "Re", "Re", "Re", "Se", "S", "Se", "Re", "Se", "Se", "S", "S", "S", "Re", "Re", "Re", "Se", "S", "Se"], "positions_angstrom": [[-1.399, 3.988, 9.837], [0.101, 3.267, 11.657], [-0.075, 5.441, 8.301], [3.311, 5.263, 8.632], [3.223, 3.533, 11.324], [4.942, 2.34, 8.221], [3.112, 1.883, 9.712], [1.459, 4.163, 9.787], [0.252, 1.707, 9.759], [-1.537, 6.195, 11.244], [1.527, 6.374, 10.913], [1.616, 2.599, 7.893], [3.242, 1.259, 16.207], [4.739, 0.543, 18.026], [-1.889, 2.71, 14.675], [1.501, 2.532, 15.006], [1.413, 0.802, 17.698], [3.131, -0.391, 14.595], [-2.028, 4.918, 16.082], [-0.352, 1.434, 16.16], [1.568, 4.744, 16.132], [3.103, 3.466, 17.618], [-0.283, 3.644, 17.287], [-0.201, -0.126, 14.262]], "layer": [0, 0, 0, 0, 0, 0, 0, 0, 0, 0, 0, 0, 1, 1, 1, 1, 1, 1, 1, 1, 1, 1, 1, 1]}, "run_times": ["r²SCAN+rVV10 relaxation of the lattice in the DFT code, 2 runs (24 atoms): 1,597 to 1,810 s each on 16 vCPUs (Intel Xeon).", "r²SCAN+rVV10 relaxation, 3 runs (12 to 24 atoms): 61 to 347 s each on 16 vCPUs (AMD EPYC, Intel Xeon).", "r²SCAN+rVV10 single points, 16 runs (24 atoms): 80 to 1,011 s each on 16 vCPUs (AMD EPYC, Intel Xeon).", "r²SCAN+rVV10 band edges, 4 runs (12 to 24 atoms): 20 to 96 s each on 16 vCPUs (AMD EPYC, Intel Xeon).", "r²SCAN spin–orbit band edges (12 atoms): 397 s on 16 vCPUs (Intel Xeon).", "HSE06 band edges, 2 runs (12 to 24 atoms): 97 to 471 s each on 16 vCPUs (AMD EPYC).", "r²SCAN spin–orbit band edges (24 atoms): 608 s on 60 vCPUs (Intel Xeon)."]}